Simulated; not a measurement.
{"series": "Ir(cod)(Cp)* → Ir(cyclo[CCH2CH2CHCHCH2CH2CH])(Cp)* + H* (cod is 1,5-cyclooctadiene, C8H12) (Cp is cyclopentadienyl, C5H5), on the clean faces of conductors", "what_changes": "the face", "about": "These values are gathered from the members' own records, and the series may have further members that aren't given here. A pair of members is compared in the methods that have both. The methods disagree on it if two put it in opposite orders, each by more than any stated margin, and it's otherwise too close to tell if one is within that margin. Signs are counted likewise. A percentage is null where the mean size is within the margin. Agreement between methods doesn't show that they're right.", "quantities": [{"quantity": "the reaction's energy, in eV", "methods_and_checks": ["Plane-wave PAW DFT. rev-vdW-DF2 made the structures and vibrations, from starts that learned potentials proposed, and r²SCAN+rVV10, optB88-vdW and RPBE are single points on those structures. optB88-vdW is close kin to rev-vdW-DF2, so their agreement shows little, and RPBE has no dispersion, so it binds large fragments too weakly. A star marks what is adsorbed. Each fragment is alone in its cell on a clean face, where a film that grows is crowded and rough. Energies are electronic, with no zero-point energy unless they say so. Against 9 binding energies of H, O and small molecules on Ru, Rh and Ir, derived from measurements, the mean absolute error was 0.33 eV (29% of the mean size) in rev-vdW-DF2, 0.49 (43%) in r²SCAN+rVV10, 0.33 (29%) in optB88-vdW and 0.29 (25%) in RPBE. In rev-vdW-DF2, all of them were too strong. RPBE's error is mostly that of NH₃ and two alkanes, which it binds too weakly or not at all. In rev-vdW-DF2, 7 differences between them of over 0.2 eV (0.61 on average) were 25% off, and 100% had the right sign. So rev-vdW-DF2 missed our pass mark (0.2 eV and 25%, with differences under 50% off and 85% right in sign). Trends between faces are barely tested. No measured case had a halogen, a precursor or a large ligand, or was on Mo or a compound. In all 26 whole reactions that were checked against tabulated enthalpies (of metal halides, carbonyls and RuO₄), all four methods put the way from the gaseous precursor to the film too far uphill, by a mean 1.6 to 1.9 eV a molecule (47% to 57% of the mean size). Their spread doesn't show this error, and how it's shared among the steps is unknown."], "members": [{"member": "Ir(100)", "note": "Ir(cod)(Cp)* is taken as it lands from the gas, with no full bond from its Ir to the slab. A form with one may be much lower, and may be the one in which it lands on another face. Ir(cyclo[CCH2CH2CHCHCH2CH2CH])(Cp)* has a ring that lies on the slab, and holds its Ir by only one carbon, so it's well on the way to splitting.", "rev-vdW-DF2": -3.35, "r²SCAN+rVV10": -3.69, "optB88-vdW": -3.19, "RPBE": -1.97}, {"member": "Ir(111)", "note": "Ir(cod)(Cp)* is taken as it lands from the gas, with no full bond from its Ir to the slab. A form with one may be much lower, and may be the one in which it lands on another face. Ir(cyclo[CCH2CH2CHCHCH2CH2CH])(Cp)* has a ring that lies on the slab, and holds its Ir by only one carbon, so it's well on the way to splitting.", "rev-vdW-DF2": -2.67, "r²SCAN+rVV10": -3.0, "optB88-vdW": -2.5, "RPBE": -1.42}, {"member": "Ir(211)", "note": "Ir(cod)(Cp)* has a ring that lies on the slab, and holds its Ir by only one carbon, so it's well on the way to splitting. Ir(cyclo[CCH2CH2CHCHCH2CH2CH])(Cp)* has a ring that lies on the slab, and holds its Ir by only one carbon, so it's well on the way to splitting.", "rev-vdW-DF2": -1.72, "r²SCAN+rVV10": -1.97, "optB88-vdW": -1.66, "RPBE": -1.98}], "agreement": {"margin": 0.05, "all methods but RPBE": {"on_each_member's_sign": {"agree": 3, "disagree": 0}, "on_each_pair's_order": {"agree": 3, "disagree": 0}}, "all methods": {"on_each_member's_sign": {"agree": 3, "disagree": 0}, "on_each_pair's_order": {"agree": 1, "disagree": 1, "too_close_to_tell": 1}}, "r²SCAN+rVV10 against rev-vdW-DF2": {"on_each_member's_sign": {"agree": 3, "disagree": 0}, "on_each_pair's_order": {"agree": 3, "disagree": 0}, "mean_difference": -0.307, "mean_absolute_difference_as_percent_of_the_mean_size": 11.9, "mean_absolute_difference_in_changes_between_members_as_percent_of_their_mean_size": 5.5}, "optB88-vdW against rev-vdW-DF2": {"on_each_member's_sign": {"agree": 3, "disagree": 0}, "on_each_pair's_order": {"agree": 3, "disagree": 0}, "mean_difference": 0.13, "mean_absolute_difference_as_percent_of_the_mean_size": 5.0, "mean_absolute_difference_in_changes_between_members_as_percent_of_their_mean_size": 6.7}, "RPBE against rev-vdW-DF2": {"on_each_member's_sign": {"agree": 3, "disagree": 0}, "on_each_pair's_order": {"agree": 1, "disagree": 1, "too_close_to_tell": 1}, "mean_difference": 0.79, "mean_absolute_difference_as_percent_of_the_mean_size": 37.3, "mean_absolute_difference_in_changes_between_members_as_percent_of_their_mean_size": 100.6}}}, {"quantity": "the barrier, as the rise from the reactants to the highest of them, the top and the products, in eV", "methods_and_checks": ["Plane-wave PAW DFT. rev-vdW-DF2 made the structures and vibrations, from starts that learned potentials proposed, and r²SCAN+rVV10, optB88-vdW and RPBE are single points on those structures. optB88-vdW is close kin to rev-vdW-DF2, so their agreement shows little, and RPBE has no dispersion, so it binds large fragments too weakly. A star marks what is adsorbed. Each fragment is alone in its cell on a clean face, where a film that grows is crowded and rough. Energies are electronic, with no zero-point energy unless they say so. Against 15 barriers of small molecules on Ru, Rh, Ir and NiAl, derived from measurements (three are those of functionals that match molecular beams, one of them RPBE), the mean absolute error was 0.41 eV (46% of the mean size) in rev-vdW-DF2, 0.50 (55%) in r²SCAN+rVV10, 0.35 (39%) in optB88-vdW and 0.16 (18%) in RPBE. On average rev-vdW-DF2 put the 7 from the gas 0.56 eV (77%) too low, the 5 splittings on the surface 0.29 eV (31%) too low and the 3 recombinations 0.28 eV (22%) too high. In rev-vdW-DF2, 29 differences between them of over 0.2 eV (0.87 on average) were 58% off, and 86% had the right sign. So rev-vdW-DF2 missed our pass mark (0.2 eV and 25%, with differences under 50% off and 85% right in sign). RPBE met it. Trends between faces are barely tested. No measured case had a halogen, a precursor or a large ligand, or was on Mo or a silicide. In all 26 whole reactions that were checked against tabulated enthalpies (of metal halides, carbonyls and RuO₄), all four methods put the way from the gaseous precursor to the film too far uphill, by a mean 1.6 to 1.9 eV a molecule (47% to 57% of the mean size). Their spread doesn't show this error, and how it's shared among the steps is unknown."], "members": [{"member": "Ir(100)", "note": "Ir(cod)(Cp)* is taken as it lands from the gas, with no full bond from its Ir to the slab. A form with one may be much lower, and may be the one in which it lands on another face. Ir(cyclo[CCH2CH2CHCHCH2CH2CH])(Cp)* has a ring that lies on the slab, and holds its Ir by only one carbon, so it's well on the way to splitting.", "optB88-vdW": 0.77, "RPBE": 1.08}, {"member": "Ir(111)", "note": "Ir(cod)(Cp)* is taken as it lands from the gas, with no full bond from its Ir to the slab. A form with one may be much lower, and may be the one in which it lands on another face. Ir(cyclo[CCH2CH2CHCHCH2CH2CH])(Cp)* has a ring that lies on the slab, and holds its Ir by only one carbon, so it's well on the way to splitting.", "r²SCAN+rVV10": 0.2, "optB88-vdW": 0.62, "RPBE": 1.46}, {"member": "Ir(211)", "note": "Ir(cod)(Cp)* has a ring that lies on the slab, and holds its Ir by only one carbon, so it's well on the way to splitting. Ir(cyclo[CCH2CH2CHCHCH2CH2CH])(Cp)* has a ring that lies on the slab, and holds its Ir by only one carbon, so it's well on the way to splitting.", "rev-vdW-DF2": 0.23, "r²SCAN+rVV10": 0.24, "optB88-vdW": 0.28, "RPBE": 0.0}]}]}